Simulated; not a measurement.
{"formula": "MnV2SbO8", "space_group": "Cmmm", "property": "Mössbauer parameters", "of": {"nucleus": "121Sb"}, "method": {"name": "r²SCAN", "program": "dft", "known_error": "In our tests its isomer shifts missed 16 measured ones by 0.5 mm/s on average, and its quadrupole couplings missed 83 measured ones of various elements, three of them Sb's, by 10% in the median."}, "notes": ["The parameters are for atoms at rest. Velocities are for the γ ray of 37.13 keV. They are calculated without the U, on the structure and in the magnetic order that r²SCAN+U gave. The coupling is eQVzz, for the ground level's tabulated quadrupole moment Q of −543 mb (Stone, IAEA, INDC(NDS)-0833, 2021).", "The hyperfine field rests on the calculated magnetic order, leaves out its orbital and dipolar parts, and isn't given as a value. At Sb in Pd₂MnSb it was 15% too large (Phys. Rev. C 13, OSTI 7362589).", "The isomer shift is against InSb, from the density at the nucleus by a straight line that is fitted to the measured shifts of 16 sites. In our tests that line put InSb itself at +0.47 mm/s, and not at zero. How well it ranks similar crystals hasn't been tested.", "Spin–orbit coupling is left out, which can move the gradients at and beside Sb. In our tests it moved some heavy elements' by next to nothing, and Bi's in Bi₂Se₃ by over half.", "The gradients are those of the magnetic state, whose order, uneven filling of the orbitals or slight distortion can give a site a gradient or an asymmetry that the structure's symmetry forbids.", "The remaining notes are on the crystal's structure and ground state.", "In our tests on oxides, the gap in r²SCAN with a U missed measured ones by 0.5 eV on average, and was about as often too wide as too narrow.", "r²SCAN+U can choose the wrong magnetic order, or give one to a crystal that really has none."], "caution": "The crystal's structure or ground state is in some doubt; see the notes after the results.", "structure": {"cell": {"a": 6.335, "b": 6.369, "c": 6.142}, "sites": [["Mn", "2a", 0, 0, 0], ["V", "4l", 0, 0.5, 0.2427], ["Sb", "2d", 0, 0, 0.5], ["O", "4g", 0.3055, 0, 0], ["O", "4h", 0.3073, 0, 0.5], ["O", "8n", 0, 0.205, 0.2558]], "relaxed_in": "r²SCAN+U (U = 1.7 eV on Mn and 1 eV on V)", "starting_structure": "a calculated one from the Alexandria database"}, "values": {"sites": {"Sb": {"isomer_shift_mm_per_s": 8.14, "quadrupole_coupling_mm_per_s": 3.56, "Vzz_1e21_V_per_m2": -8.13, "asymmetry": 0.44, "Vzz_axis": "along a (towards a neighbouring O)", "contact_hyperfine_field_T": null}}}, "ground_state": {"method": "r²SCAN+U", "program": "dft", "energy_above_hull_meV_per_atom": 22, "magnetic_order": "ferromagnetic"}, "notes_on_the_results": {"notes": ["At Sb the calculation gives a contact hyperfine field of +43.8 T, counted as positive along the crystal's net spin moment.", "By Löwdin's projections, Sb's valence shell holds 0.98 s and 1.75 p electrons, of which the p orbital along the axis of Vzz holds 0.59 electrons, and the two across it 0.58 each on average. These counts move charge from anions to cations, so they compare only between sites with like neighbours, and to about 0.03 electron. In our tests an imbalance of under 0.2 electron followed the gradient poorly. In a few test crystals an s electron was worth about −19 mm/s of shift, and a p electron +1.", "The remaining notes are on the crystal's structure and ground state.", "The gap depends on the magnetic order: on the k-points of the final runs in r²SCAN+U, an order with opposed spins at +6.7 meV per Mn or V atom has a gap about 0.5 eV wider than the given order's.", "The electrons with a U may settle in several states, and this is the lowest that a search found in this cell."]}, "run_times": {"this_property": ["r²SCAN single point, 3 runs (12 atoms, spin-polarised): from 20 s (72 k-points) to 59 s (300 k-points) on 4 vCPUs (AMD EPYC), summing to 2.2 min.", "r²SCAN single point with electric field gradients (12 atoms, 300 k-points, spin-polarised): 52 s on 4 vCPUs (AMD EPYC).", "Together these used 12 vCPU-minutes."]}}